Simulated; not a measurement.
{"formula": "Li2ThSnCl8", "space_group": "P-1", "property": "orbital make-up of the electronic states", "method": {"name": "r²SCAN+rVV10, with Löwdin's projections of the states", "program": "our DFT code", "known_error": "In our tests on 61 crystals, our DFT code and VASP agreed within 0.05 eV on a centre and 1 point on a share nine times in ten, but another choice of orbitals often changes a share by 10 to 60% of itself, and typically moves a centre by 0.1 eV, or by 0.3 for an early metal's d and 0.7 for a metal's p."}, "notes": ["Our DFT code projects the states on free atoms' orbitals, made orthogonal by Löwdin's method, and our own script averages over energy, so counts and shares are approximate.", "A shell's centre is the mean energy of the middle 80% of its filled states, over all its element's atoms, and its marks are the means around their 10% and 90% points. Its count includes its share of the bonds, so a formally empty shell has one too.", "Energies are from the valence-band top, and states are counted down to −12 eV, or −17 for Th 6d, Sn 5s, Sn 5p and Cl 3p. A shell may have gaps between its marks, so its centre is a mean and needn't be a level. Weight in a distant band can pull a mark far out, and the centre too.", "The shares of the highest filled and the lowest empty state are means over any states that are degenerate with them. Those within 0.3 eV can differ, since a flatter band nearby can outweigh that state.", "In reality the 5f states of Th are much changed by spin–orbit coupling and by correlation, which are left out, so their figures are only a rough guide.", "The rest of the states lies in shells that aren't named, such as most elements' outer s, or in no orbital, as between the atoms. Most metals' empty p shells aren't projected on, so their neighbours' counts and shares take in part of that weight.", "The d shell of Th is wide enough to take in part of the neighbours' states, so its weight in the filled states can be too high.", "The f shell of Th is empty in the free atom, so its count is mixed in from other states, and its weight in the filled states depends much on the projection.", "r²SCAN puts the empty f levels of Th too low, so their share of the lowest empty states can be too high.", "These states are calculated without spin–orbit coupling, which would split Sn 5p, Th 5f and Th 6d.", "The remaining notes are on the crystal's structure and ground state.", "The gap of a halide in r²SCAN+rVV10 is typically 25 to 35% too narrow, by our tests."], "values": {"filled_shells": {"Th 6d": {"electrons_per_atom": 2.0, "centre_eV": null, "lower_mark_eV": null, "upper_mark_eV": -2.2}, "Th 5f": {"electrons_per_atom": 0.6, "centre_eV": -2.21, "lower_mark_eV": -3.1, "upper_mark_eV": -1.4}, "Sn 5s": {"electrons_per_atom": 2.0, "centre_eV": -4.32, "lower_mark_eV": -6.8, "upper_mark_eV": -0.1}, "Sn 5p": {"electrons_per_atom": 1.2, "centre_eV": null, "lower_mark_eV": null, "upper_mark_eV": -2.4}, "Cl 3p": {"electrons_per_atom": 5.4, "centre_eV": -2.43, "lower_mark_eV": -3.7, "upper_mark_eV": -1.4}}, "shares_within_0.3_eV_of_the_valence_band_top_percent": {"Cl 3p": 62, "Sn 5s": 31, "Th 6d": 3, "Th 5f": 1, "the rest": 3}, "shares_within_0.3_eV_of_the_conduction_band_bottom_percent": {"Th 5f": 81, "Sn 5p": 12, "Cl 3p": 3, "Th 6d": 1, "the rest": 3}, "shares_of_the_highest_filled_state_percent": {"Cl 3p": 64, "Sn 5s": 32, "Th 5f": 2, "the rest": 2}, "shares_of_the_lowest_empty_state_percent": {"Th 5f": 52, "Sn 5p": 36, "Cl 3p": 7, "the rest": 6}}, "structure": {"cell": {"a": 6.309, "b": 6.535, "c": 8.562, "alpha": 72.21, "beta": 90.04, "gamma": 78.61}, "sites": [["Li", "2i", 0.4535, 0.363, 0.6716], ["Th", "1a", 0, 0, 0], ["Sn", "1b", 0, 0, 0.5], ["Cl", "2i", 0.1088, 0.2382, 0.1817], ["Cl", "2i", 0.1011, 0.2592, 0.7024], ["Cl", "2i", 0.3952, 0.7465, 0.0572], ["Cl", "2i", 0.4122, 0.7403, 0.5533]], "relaxed_in": "r²SCAN+rVV10", "starting_structure": "a calculated one from the Alexandria database"}, "ground_state": {"method": "r²SCAN+rVV10", "program": "our DFT code", "energy_above_hull_meV_per_atom": 83, "magnetic_order": "none"}, "notes_on_the_results": {"notes": ["Part of Th 6d lies far down, among the s bands, which pull its lower mark down to −14.9 eV, and can pull its centre too, which comes out at −5.08 eV, so neither is given as a value.", "Part of Sn 5p lies far down, among the s bands, which pull its lower mark down to −14.4 eV, and can pull its centre too, which comes out at −4.69 eV, so neither is given as a value."]}, "run_times": {"this_property": ["Our DFT code, r²SCAN+rVV10 single point with density of states (12 atoms, 48 k-points, 567-point k-mesh for the density of states): 48 s on 16 vCPUs (Intel Xeon)."]}}